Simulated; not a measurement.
{"formula": "Ag2CrO2", "space_group": "P-3m1", "property": "relaxed structure and formation energy", "method": {"name": "r²SCAN", "program": "dft", "known_error": "On oxides and halides in our tests, it missed measured formation enthalpies by 0.07 eV per atom and volumes by 1% on average. Its competing phases and elements may have used any of our builds. Put on one zero, their energies agreed within 0.13 meV per atom in nine of ten, but about one magnetic run in fifty ended in another state."}, "notes": ["A learned potential took the relaxation's first steps, and DFT finished it. No distortion of lower symmetry was looked for, except any that an order of spins or orbitals brings, so the crystal may be unstable against one.", "The hull is built from a list of measured and predicted phases of these elements, in the same method. Most of those were relaxed by a learned potential and then loosely by DFT, which in a few left the potential's cell as it was.", "In our tests the cohesive energies of 22 transition metals missed by 0.4 eV per atom on average, and a compound carries its elements' errors in proportion.", "The states at the Fermi level are averaged over about 0.1 eV.", "The formation energy is relative to fcc Ag, antiferromagnetic bcc Cr and O₂ molecules.", "Our list of phases has no other structure of this formula, so none was compared.", "Without a U, r²SCAN can turn an insulating oxide or halide with moments into a metal.", "r²SCAN can give a metal moments that are too large, or that the real one lacks, and can choose the wrong order."], "structure": {"cell": {"a": 2.942, "c": 8.687}, "sites": [["Ag", "2d", "1/3", "2/3", 0.3699], ["Cr", "1a", 0, 0, 0], ["O", "2d", "1/3", "2/3", 0.1143]], "relaxed_in": "r²SCAN", "before_relaxation": {"source": "a calculated one from the Materials Cloud three-dimensional crystals database, as copied in the data set Massive Atomic Diversity", "space_group": "P-3m1", "cell": {"a": 2.912, "c": 8.653}, "sites": [["Ag", "2d", "1/3", "2/3", 0.3714], ["Cr", "1a", 0, 0, 0], ["O", "2d", "1/3", "2/3", 0.1136]]}}, "values": {"formation_energy_eV_per_atom": -1.327, "energy_above_hull_meV_per_atom": 8, "cohesive_energy_eV_per_atom": 4.31, "band_gap_eV": 0.0, "states_at_fermi_level_per_eV_per_atom": 0.34, "unenhanced_sommerfeld_coefficient_mJ_per_K2_per_mol_of_atoms": 0.81, "density_g_per_cm3": 7.64, "volume_Å3_per_atom": 13.03, "magnetic_order": "ferromagnetic", "kind_of_order_is_decided_in_this_method": true, "net_moment_μB_per_formula_unit": 2.75, "dimensions_of_bonding": 3, "is_polar": false, "nearest_neighbours_Å": {"Cr–O": 1.97, "Ag–O": 2.22}, "neighbours": {"Ag": "1 O at 2.22 Å and 9 Ag (3 at 2.83 and 6 at 2.94 Å)", "Cr": "6 O at 1.97 Å and 6 Cr at 2.94 Å [CrO₆ octahedron, angles 83 to 97°]", "O": "3 Cr at 1.97 Å and 1 Ag at 2.22 Å"}, "shortest_distances_of_other_pairs_Å": {"Ag–Cr": 3.64}, "lowest_mixture_of_other_formulas": [{"formula": "AgCrO2", "space_group": "R-3m", "share_of_atoms": 0.8, "formation_energy_eV_per_atom": -1.669, "structure_is_from": "the Materials Project"}, {"formula": "Ag", "share_of_atoms": 0.2}], "energy_above_that_mixture_meV_per_atom": 8}, "notes_on_the_results": {"notes": ["Through its 6 O, Cr shares edges with 6 Cr. That count leaves out Ag."]}, "run_times": {"relaxation_and_ground_state": ["r²SCAN single point, 10 runs: from 6 s (5 atoms, 144 k-points, spin-polarised) to 22 s (5 atoms, 2,304 k-points, spin-polarised) on 4 vCPUs (AMD EPYC), summing to 2.0 min.", "r²SCAN single point, 8 runs (spin-polarised): from 9 s (10 atoms, 576 k-points, light settings) to 57 s (20 atoms, 576 k-points) on 16 vCPUs (AMD EPYC), summing to 3.2 min.", "r²SCAN relaxation, 5 runs (spin-polarised): from 7 s (5 atoms, 735 k-points, 5 steps) to 39 s (20 atoms, 162 k-points, 5 steps) on 16 vCPUs (AMD EPYC), summing to 97 s.", "r²SCAN single point with band energies (5 atoms, 2,304 k-points, bands at 390 k-points, spin-polarised): 14 s on 16 vCPUs (AMD EPYC).", "Together these used 89 vCPU-minutes."]}}